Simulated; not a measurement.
{"step": "CH3OH* → CH2OH* + H*", "covered_by": "hfac*, 3 in the cell, or 1.6 a nm²", "abbreviations": {"hfac": "hexafluoroacetylacetonate, C5HO2F6"}, "face": "Ir(211)", "about": "Part of a network of reactions for the thermal atomic layer deposition of Ir on itself. The slab was cut from the crystal at rev-vdW-DF2's lattice (a = 3.859 Å), and is 8.5 Å thick, with its lowest 50% of atoms held. It has (111) terraces three atoms wide, between (100) steps. In rev-vdW-DF2's tests of this slab with Cl, CO and an adatom, a finer k-mesh than the energies' moved an energy of adsorption by up to 0.008 eV (0.4%), a wider cell (where the site was the same) by 0.009 eV (0.5%), and more held layers by 0.02 eV (1.2%), where the percentages are of those energies' mean size.", "method": "Plane-wave PAW DFT in our DFT code. rev-vdW-DF2 made the structures and vibrations, from starts that learned potentials proposed, and r²SCAN+rVV10, optB88-vdW and RPBE are single points on those structures. optB88-vdW is close kin to rev-vdW-DF2, so their agreement shows little. RPBE has no dispersion, so it binds large fragments too weakly, to the slab and to each other. A star marks what is adsorbed. Energies are electronic, with no zero-point energy unless they say so. PET-MAD ran with D3 dispersion. The slab is Ir120, with its lowest 60 atoms held, in a cell of 1.82 nm² by 27.5 Å, with a dipole correction. Its k-mesh is 2×2 shifted for structures and 2×2 shifted for energies, which are extrapolated from a Gaussian smearing of 0.2 eV. Each energy had a search for lower electronic states. rev-vdW-DF2's also tested for a magnet, and the other methods have spin only where it found one. In a bond or a structure the slab's atoms are marked (s) and the layer's (l), and z is from the slab's highest atom under the layer alone. Atoms count as bonded within 1.22 times the sum of their covalent radii plus 0.1 Å, and hollows of different stacking aren't told apart. Wavenumbers are with the slab held still, so by the reduced mass the stretch of a bond to one of its atoms is too low, by up to about half where that atom is much the lighter. The layer is held still too, so the stretch of a heavy atom's bond to one of its light atoms can be several times too low. The layer's copies are spectators, and whatever the equation names is added to them. Every structure has that same count, which stay whole on the slab but are arranged anew, and its energy is taken against the layer alone, as its own search arranged it, which needn't be the lowest way. What is added can squeeze the spectators into the rest of a small cell, which can cost more than on a wide face at this coverage. Only a metal atom that is added, bare or in a complex, may bond to spectators, and not if one of its ligands is their like. Any other bond to one counts as another species, and so as another step. Whether such a layer would form, or last at a process's temperature, isn't tested here. Each reactant and product is at its lowest found, in a cell of its own with the whole layer.", "the_layer_alone_in_rev-vdW-DF2": {"copies_by_their_bonds": {"C to 1 Ir (×2); O to 1 Ir (×2)": 2, "C to 1 Ir (×2); O to 1 Ir": 1}}, "search": "The learned potential PET-MAD began 18 scans and 40 guesses with the bonds half made, tried tops in 64 further arrangements of the spectators, and refined the lowest. DFT tried 3 of its lowest paths, and a lower one may exist. Moves between sites, of the spectators too, are taken to be faster than the step.", "known_errors": ["Against 15 barriers of small molecules on Ru, Rh, Ir and NiAl, derived from measurements (three are those of functionals that match molecular beams, one of them RPBE), the mean absolute error was 0.41 eV (46% of the mean size) in rev-vdW-DF2, 0.50 (55%) in r²SCAN+rVV10, 0.35 (39%) in optB88-vdW and 0.16 (18%) in RPBE. On average rev-vdW-DF2 put the 7 from the gas 0.56 eV (77%) too low, the 5 splittings on the surface 0.29 eV (31%) too low and the 3 recombinations 0.28 eV (22%) too high. In rev-vdW-DF2, 29 differences between them of over 0.2 eV (0.87 on average) were 58% off, and 86% had the right sign. So rev-vdW-DF2 missed our pass mark (0.2 eV and 25%, with differences under 50% off and 85% right in sign). RPBE met it. Trends between faces are barely tested. No measured case had a halogen, a precursor or a large ligand, or was on Mo or a silicide.", "That check is of clean faces. Among spectators only two values were checked, water's binding among O on Ru and CO's barrier to burning among O on Rh (with 0.44 of a layer, against the measured 0.5), and the mean absolute error was 0.18 eV (20% of the mean size) in rev-vdW-DF2, 0.33 (37%) in r²SCAN+rVV10, 0.18 (21%) in optB88-vdW and 0.27 (30%) in RPBE. These are too few for a pass.", "A lower arrangement may exist. A fragment that is no step's reactant has seldom had such a start.", "Of 161 random states and tops on covered faces, a search twice as long from another seed found one lower by over 0.1 eV for 29 (18%), by 1.12 eV at most, and only a higher one for 25. It found one for 1 of the 2 that had none.", "In 14 random cases with no spin in the narrower cells, VASP's r²SCAN+rVV10 gave the saddles' heights over their two ends within 0.008 eV of this program's on average (1.0% of their mean size), and 0.04 eV at worst."], "outcome": "The top is a saddle that was converged on DFT's forces, with a negative curvature along its mode. DFT relaxations from its two sides gave the structures before and after it. Those could stop at 0.05 eV/Å, so either may be a shelf and no true minimum.", "top_above_the_reactants_eV": {"covered": {"rev-vdW-DF2": 0.58, "r²SCAN+rVV10": 0.51, "optB88-vdW": 0.69, "RPBE": 0.64, "range": "0.18 eV, 30% of their mean size (0.18 eV without RPBE)"}, "clean": {"rev-vdW-DF2": 0.46, "r²SCAN+rVV10": 0.39, "optB88-vdW": 0.56, "RPBE": 0.56}}, "top_above_the_free_molecule_eV": {"covered": {"rev-vdW-DF2": -0.96, "r²SCAN+rVV10": -1.24, "optB88-vdW": -0.84, "RPBE": -0.16, "range": "1.08 eV, 135% of their mean size (0.40 eV without RPBE)", "signs": "agree"}, "clean": {"rev-vdW-DF2": -0.46, "r²SCAN+rVV10": -0.72, "optB88-vdW": -0.37, "RPBE": 0.29}}, "top_above_the_products_eV": {"covered": {"rev-vdW-DF2": 1.07, "r²SCAN+rVV10": 1.11, "optB88-vdW": 1.08, "RPBE": 1.05, "range": "0.06 eV, 6% of their mean size (0.04 eV without RPBE)"}}, "reaction_energy_eV": {"covered": {"rev-vdW-DF2": -0.49, "r²SCAN+rVV10": -0.6, "optB88-vdW": -0.39, "RPBE": -0.4, "range": "0.21 eV, 45% of their mean size (0.21 eV without RPBE)", "signs": "agree"}}, "rise_of_the_top_from_the_clean_face_eV": {"rev-vdW-DF2": -0.51, "r²SCAN+rVV10": -0.52, "optB88-vdW": -0.47, "RPBE": -0.45, "range": "0.07 eV, 14% of their mean size (0.05 eV without RPBE)", "signs": "agree"}, "rates": {"about": "By transition-state theory, at kT/h over the highest in free energy of the top and the two sides, with no tunnelling, diffusion or count of equivalent paths. Where two fragments meet, a constant is per site, and is to be multiplied by both coverages. The adsorbate's atoms vibrate harmonically on a rigid slab, with imaginary modes and those under 50 cm⁻¹ raised to that, which understates the entropy of what is loosely bound. They leave out the layer's own vibrations and the entropy of its arrangements.", "°C": [200, 300, 400], "forward": {"rev-vdW-DF2_zero_point_change_to_the_top_eV": -0.15, "rev-vdW-DF2_prefactor_over_the_top_at_300_°C_per_s": "2.0e+12", "log10_rate_constant_per_s": {"rev-vdW-DF2": [7.6, 8.5, 9.1], "r²SCAN+rVV10": [8.3, 9.1, 9.6], "optB88-vdW": [6.4, 7.5, 8.3], "RPBE": [7.0, 7.9, 8.6], "range": [1.9, 1.6, 1.3], "range_without_RPBE": [1.9, 1.6, 1.3]}}, "backward": {"rev-vdW-DF2_zero_point_change_to_the_top_eV": 0.01, "rev-vdW-DF2_prefactor_over_the_top_at_300_°C_per_s": "7.7e+12", "log10_rate_constant_per_s": {"rev-vdW-DF2": [1.4, 3.4, 4.8], "r²SCAN+rVV10": [0.9, 3.0, 4.5], "optB88-vdW": [1.2, 3.3, 4.7], "RPBE": [1.6, 3.6, 5.0], "range": [0.7, 0.6, 0.5], "range_without_RPBE": [0.5, 0.4, 0.3]}}, "from_the_gas": {"about": "Of an ideal gas that is trapped at every collision, and then either leaves or takes this step, on 15 sites a nm². It assumes a free way to where the path begins, which may be a ready hole in the layer, so the real chance may be orders of magnitude lower.", "collisions_per_site_and_s_at_10_Pa": [14000.0, 13000.0, 12000.0], "log10_chance_per_collision_if_the_way_in_is_free": {"rev-vdW-DF2": [0.0, 0.0, 0.0], "r²SCAN+rVV10": [0.0, 0.0, 0.0], "optB88-vdW": [0.0, 0.0, 0.0], "RPBE": [-2.0, -2.3, -2.5], "range": [2.0, 2.3, 2.5], "range_without_RPBE": [0.0, 0.0, 0.0]}}}, "in_rev-vdW-DF2": {"apart": {"CH3OH*": "O to 1 Ir", "CH2OH*": "C to 1 Ir; O to 1 Ir", "H*": "H to 2 Ir"}, "along_the_path": {"before": {"eV_against_the_top_on_the_structures_mesh": -0.58, "parting_C1–H4_Å": 1.1, "bonded": "O to 1 Ir"}, "top": {"eV_against_the_top_on_the_structures_mesh": 0.0, "parting_C1–H4_Å": 1.43, "bonded": "C to 1 Ir; H to 1 Ir; O to 1 Ir"}, "after": {"eV_against_the_top_on_the_structures_mesh": -0.82, "parting_C1–H4_Å": 2.44, "bonded": "C to 1 Ir; H to 2 Ir; O to 1 Ir"}}, "at_the_top": {"bonds_to_the_slab_Å": {"C1–Ir(s)": [2.27], "H4–Ir(s)": [1.65], "O5–Ir(s)": [2.24]}, "own_bonds_Å": {"C1–H2": 1.1, "C1–H3": 1.1, "C1–O5": 1.44, "O5–H6": 0.98}, "bader_charge_e": 0.15, "bader_charges_e": {"C1": 0.32, "H2": 0.13, "H3": 0.08, "H4": 0.04, "O5": -1.01, "H6": 0.59}, "work_function_eV": {"the_layer_alone": 5.92, "with_it": 5.44}, "wavenumbers_cm-1": "734i 72 151 168 300 435 498 563 839 912 1087 1212 1297 1404 2036 2961 3038 3601", "to_the_nearest_spectators_Å": ["H2–F(l) 2.66", "H4–F(l) 3.43", "O5–O(l) 3.62"], "structure_Å": "C1 0.00 0.00 2.05; H2 1.08 0.05 1.90; H3 -0.20 -0.48 3.02; H4 -0.93 -0.94 1.50; O5 -0.51 1.35 2.05; H6 -1.33 1.42 2.58; Ir(s) -0.37 -0.79 -0.04; Ir(s) -0.88 1.88 -0.09; F(l) 2.30 1.40 3.83; F(l) -3.52 -3.13 2.01; O(l) -1.72 4.76 1.99"}}, "notes": ["Some of the clean face's values are from a cell of another width."], "doubts": ["The barrier to getting through the layer from the gas has no estimate here, and may be what limits this step."], "run_times": ["a search for a fragment's layers with the learned potential PET-MAD (218 atoms): 7,757 s on 16 vCPUs (AMD EPYC).", "anneals by molecular dynamics, and relaxations with a learned potential, and not DFT (162 atoms): 133 s on one shared H100.", "relaxations with a learned potential, and not DFT (162 atoms): 2 s on one shared H100.", "rev-vdW-DF2 relaxation of a slab in our DFT code, 4 runs (162 atoms): 438 to 728 s each on 16 vCPUs (AMD EPYC).", "rev-vdW-DF2 single point on a slab in our DFT code, with a search for lower electronic states, 4 runs (162 to 168 atoms): 148 to 1,115 s each on 16 vCPUs (AMD EPYC, Intel Xeon).", "a search for a fragment's poses with the learned potential PET-MAD (126 atoms): 439 s on 16 vCPUs (AMD EPYC).", "a search for a step's saddles with the learned potential PET-MAD, 2 runs (126 to 168 atoms): 2,066 to 2,881 s each on 16 vCPUs (AMD EPYC, Intel Xeon).", "a search for a fragment's poses among spectators with the learned potential PET-MAD (168 atoms): 1,557 s on 16 vCPUs (Intel Xeon).", "rev-vdW-DF2 search for a saddle and its ends in our DFT code, with the learned potential PET-MAD choosing the steps (168 atoms): 3,502 s on 16 vCPUs (AMD EPYC).", "r²SCAN+rVV10 single point on a slab in our DFT code, with a search for lower electronic states, 2 runs (162 to 168 atoms): 319 to 339 s each on 16 vCPUs (AMD EPYC).", "optB88-vdW single point on a slab in our DFT code, with a search for lower electronic states, 2 runs (162 to 168 atoms): 113 to 118 s each on 16 vCPUs (AMD EPYC).", "RPBE single point on a slab in our DFT code, with a search for lower electronic states, 2 runs (162 to 168 atoms): 130 to 248 s each on 16 vCPUs (AMD EPYC, Intel Xeon).", "rev-vdW-DF2 force constants of an adsorbate by finite differences in our DFT code (168 atoms): 2,711 s on 16 vCPUs (Intel Xeon)."]}